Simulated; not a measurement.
{"property": "capture of carriers at a defect's level", "host": "4H-SiC", "formula": "SiC", "space_group": "P6_3mc", "defect": "F on a site of C next to Si on a site of C", "symbol": "F_C–Si_C", "level": "(+1/0)", "lies_on": "the quasi-cubic site of C and the quasi-cubic site of C", "series": ["Capture at the levels of F_C–Si_C in 4H-SiC", "Capture at the (+1/0) level of F_C in 4H-SiC, alone and with a neighbouring defect", "Capture at the (+1/0) level of Si_C in 4H-SiC, alone and with a neighbouring defect"], "method": "Every value is calculated by DFT, and not measured, in our plane-wave PAW DFT code. Each is under its method's name: the screened hybrid HSE06; DD-r²SCAN, which is r²SCAN with a share of 1/ε∞ = 0.151 of unscreened exact exchange; the middle-range hybrid HISS; or plain r²SCAN, whose gap is too narrow. The cell has 160 sites, on r²SCAN's lattice, with a shifted 2×2×2 k-mesh and smooth cutoffs centred on 510 eV (HSE06 and HISS) and 570 eV (DD-r²SCAN and r²SCAN). Each charge's start came from a search of many sites, shapes and spins in r²SCAN and HSE06, on an earlier build. HSE06 relaxed those starts. To find two states that a downhill path joins, one charge's structure is then given the other charge and relaxed. Each method relaxed both states at those spins, and followed each along the line through the minima, with closed shells kept unpolarised. Lower electronic states were searched for at both minima's structures, and not at the other points. The points take a looser SCF tolerance than the default, which moved a test's energy by under 0.2 meV. Where the carrier leaves its orbital on the defect, the difference of the two curves is extended as a straight line. Levels have Kumagai and Oba's correction (Phys. Rev. B 89, 195205), and count from that method's own band edges. The ions beyond the cell are added, as a second vibration that a point charge displaces, to the relaxation energies, Huang–Rhys factors, light, barriers and cross-sections. Cross-sections follow Alkauskas, Yan and Van de Walle (Phys. Rev. B 90, 075202), on each method's anharmonic curves. All take HSE06's electron–phonon coupling with the bands within 26 meV of the edge, uncorrected for the cell's charge, and a point charge's Sommerfeld factor at HSE06's harmonic mean mass. That analysis is by our own code. There is no spin–orbit coupling, dispersion term, vibrational entropy or narrowing of the gap by vibrations.", "lab_check": {"result": "This kind missed most of the marks that were set before it was compared with measurements. Only its levels passed. The figures are HSE06's, mostly for Si, Ge and GaN, and no gate oxide or silicon nitride was checked.", "levels": "Passed in HSE06 and DD-r²SCAN, and missed in the other two. 55 of 57 were found, and missed by 0.13 eV on average (10% of the gap), and by up to 0.67. DD-r²SCAN's missed by 0.13, HISS's by 0.18 and r²SCAN's by 0.28. Differences within a host missed by 0.14 eV, which is 90% of their mean size, though those over 0.2 eV had the right sign in 93% of pairs. The only three in oxides (Ga₂O₃ and ZnO) were all about 0.4 eV too shallow (34 to 71% of their depth). HSE06's gaps of GaN and AlN are 8% too narrow, and the other hybrids' 5 to 16% too wide. Oxides' gaps may be further off.", "relaxation_energies": "Missed. 20 were too large by 0.17 eV on average (53% of the measured mean), as an offset and not a factor, and the other hybrids' were larger still. In GaN about 0.07 eV of that comes from how the measured ones are defined. Changes within a host were good to 28%, and those over 0.1 eV had the right sign in 96% of pairs. Ten phonon energies were 37% too low, largely as they leave out the ions beyond the cell.", "light": "Missed. All 16 energies were too low, by 0.45 eV on average (17%; DD-r²SCAN's missed by 12% and HISS's by 11%) and by up to 1.3 in ZnO, though changes over 0.2 eV within a host all had the right sign. Ten widths in GaN were within 11% on average, but their order was unreliable.", "cross_sections": "Missed badly. 30 of 44 got a value. The 16 that release under three times their relaxation energy were off by a median factor of 10, and by up to 10⁵. The other 14 were off by a median factor of about 6,000, and by up to 10¹⁰ or more, nearly all too low, as were all 7 at attractive centres.", "barriers": "Missed. The cross-sections' own had a value for only 11, which missed by 0.02 eV on average, or as much as their size. Of the 16 classical barriers on the curves, 8 were under 0.1 eV, and the rest were 0.12 to 2.3 eV. So a high barrier or a small cross-section here doesn't show that the real capture is slow."}, "known_error": "A random sample, of 69 levels of 25 defects, was repeated in HSE06 in a cell about twice as large, at one k-point. In gaps over 2 eV the levels moved by 0.3% of the gap on average, the relaxation energies by 1.5% of their mean and the barriers by 5% of theirs. In narrower gaps those were 1.3%, 7% and 27%, the last mostly in a few cases. Cross-sections typically moved under twofold, but at worst by over 10⁵ (in Ge). By the later, fuller set of those repeats, about one in nine distances between the minima, and one in seven Huang–Rhys factors, moved by 10% or more. Searching 26 crossings in all coordinates changed their barriers by about 20% of their mean, and lowered 5 by over 0.1 eV. In a small cell, VASP's HSE06 repeated 172 sums of the two relaxation energies to 0.3% of their mean in the wider gaps, and to 0.5% in the narrower. In one more it ended in another electronic state, and was 55% higher. A barrier that rests on an extended curve is rough. Searching 61 defects again, with three times the random moves, found a lower state at 7 of their 183 stable charges (4%).", "definitions": "Q is the mass-weighted distance along the straight line from the higher charge's minimum (x = 0) to the lower's (x = 1). A charge's relaxation energy is its energy at the other's structure above its own minimum. Its phonon energy is from the cell's curvature along Q about that minimum, and its Huang–Rhys factor counts the phonons in its relaxation. A barrier on the curves is the least classical energy at which the two states meet, with the carrier at its band's edge. Tunnelling or a crossing off the line can make a real activation energy far lower, and a repulsive centre's field adds to it. Marcus's is (released − λ)²/4λ, for the mean relaxation energy λ, where the two are within twofold. A capture is inverted if it releases more than the final charge's relaxation energy. Light's energies are vertical ones, between the level and that band's edge. They're given where they lie in the gap and both charges keep the carrier on the defect, and don't show that it glows. A width is at half height, for a Gaussian. It takes one vibration along the line for all those in the cell, and so is narrower than they would give wherever soft and stiff ones both take part. A cross-section is for direct capture by many phonons alone, into one final structure, and is the coefficient over √(3kT/m), with the density-of-states mass. It leaves out capture through excited or hydrogen-like states, other vibrations, Auger capture and light, so a real one can be far larger. The carrier is taken to be in its band, though many oxides trap holes by themselves. A host's atom between the sites, with an empty site beside it, has sometimes just swung aside by about 1 Å, with its bonds whole. A small v is a vacancy.", "notes_with_values_in_HSE06_unless_they_name_another_method": ["Some of these results are doubtful; see the notes after them."], "band_gap_eV": {"HSE06": 3.14, "DD-r²SCAN": 3.5, "HISS": 3.68, "r²SCAN": 2.61}, "level_above_valence_band_eV": {"HSE06": 2.78, "DD-r²SCAN": 2.91, "HISS": 3.18, "r²SCAN": 2.34}, "distance_between_the_minima_u½Å": {"HSE06": 2.54, "DD-r²SCAN": 2.63, "HISS": 2.63, "r²SCAN": 2.52}, "longest_move_of_an_atom_Å": {"HSE06": 0.4, "DD-r²SCAN": 0.41, "HISS": 0.42, "r²SCAN": 0.39}, "part_of_each_relaxation_energy_from_ions_beyond_the_cell_eV": 0.09, "states": [{"charge": 1, "net_spin_μB": 0, "structure_in_HSE06": "One F lies 0.88 Å from a 4-fold site of C, with 2 Si at 1.79 to 1.81 Å. One Si lies on a 4-fold site of C, with 4 Si at 2.17 to 2.22 Å. Those two atoms are 2.98 Å apart. Of the host's other atoms, these have drawn together: Si–Si from 3.08 to 2.53 Å.", "relaxation_energy_eV": {"HSE06": 0.79, "DD-r²SCAN": 0.86, "HISS": 0.92, "r²SCAN": 0.76}, "phonon_energy_meV": {"HSE06": 38, "DD-r²SCAN": 39, "HISS": 40, "r²SCAN": 38}, "Huang_Rhys_factor": {"HSE06": 19.0, "DD-r²SCAN": 21.0, "HISS": 21.0, "r²SCAN": 19.0}}, {"charge": 0, "net_spin_μB": 1, "structure_in_HSE06": "One F lies 0.86 Å from a 4-fold site of C, with 1 Si at 1.62 Å. One Si lies on a 4-fold site of C, with 4 Si at 2.17 to 2.22 Å. Those two atoms are 3.00 Å apart. Of the host's other atoms, these have drawn together: Si–Si from 3.08 to 2.46 Å.", "relaxation_is_a_rough_one_from_an_extended_curve_in": "HSE06, DD-r²SCAN, HISS and r²SCAN", "relaxation_energy_eV": {"HSE06": 0.61, "DD-r²SCAN": 0.75, "HISS": 0.79, "r²SCAN": 0.58}, "phonon_energy_meV": {"HSE06": 32, "DD-r²SCAN": 34, "HISS": 35, "r²SCAN": 32}, "Huang_Rhys_factor": {"HSE06": 17.0, "DD-r²SCAN": 20.0, "HISS": 21.0, "r²SCAN": 16.0}}], "electron_capture": {"reaction": "F_C–Si_C(+1) + e⁻ → F_C–Si_C(0)", "centre": "attractive", "energy_released_eV": {"HSE06": 0.36, "DD-r²SCAN": 0.6, "HISS": 0.5, "r²SCAN": 0.26}, "barrier_rests_on_an_extended_curve_in": "HSE06, DD-r²SCAN, HISS and r²SCAN", "barrier_on_the_curves_eV": {"HSE06": 0.04, "DD-r²SCAN": 0.01, "HISS": 0.04, "r²SCAN": 0.06}, "Marcus's_barrier_eV": {"HSE06": 0.04, "DD-r²SCAN": 0.01, "HISS": 0.04, "r²SCAN": 0.06}, "absorbed_light_that_frees_the_carrier_eV": {"HSE06": 1.14, "DD-r²SCAN": 1.46, "HISS": 1.42, "r²SCAN": 1.03}, "doubts_on_the_cross_section": "A value over 1.2e-13 cm² passes what s-wave scattering allows at 300 K, so it only shows that the capture is very fast.", "direct_multiphonon_cross_section_at_300_K_cm²": {"HSE06": 4e-13, "DD-r²SCAN": 1e-12, "HISS": 3.8e-13, "r²SCAN": 1.8e-13}, "its_range_among_the_hybrids_in_decades": 0.4, "in_HSE06": {"coupling_eV_per_u½Å": 0.11, "coupling_taken_at": "F_C–Si_C(0)", "Sommerfeld_factor_at_300_K": 9.5, "coefficient_at_300_K_cm³_per_s": 8e-06, "cross_section_cm²": {"150 K": 6.7e-13, "450 K": 3e-13}, "its_activation_energy_near_300_K_eV": -0.02}}, "hole_capture": {"reaction": "F_C–Si_C(0) + h⁺ → F_C–Si_C(+1)", "centre": "neutral", "energy_released_eV": {"HSE06": 2.78, "DD-r²SCAN": 2.91, "HISS": 3.18, "r²SCAN": 2.34}, "barrier_on_the_curves_eV": {"HSE06": "over 2.5", "DD-r²SCAN": "over 2.5", "HISS": "over 2.5", "r²SCAN": "over 2.5"}, "Marcus's_barrier_eV": {"HSE06": 1.56, "DD-r²SCAN": 1.37, "HISS": 1.58, "r²SCAN": 1.05}, "emitted_light_eV": {"HSE06": 2.0, "DD-r²SCAN": 2.04, "HISS": 2.26, "r²SCAN": 1.58}, "its_width_at_0_K_eV": {"HSE06": 0.37, "DD-r²SCAN": 0.38, "HISS": 0.4, "r²SCAN": 0.37}, "doubts_on_the_cross_section": "In HSE06 the capture releases over three times its relaxation energy, where one vibration gives far too little, and other routes usually take over.", "direct_multiphonon_cross_section_at_300_K_cm²": {"HSE06": "under 1e-24", "DD-r²SCAN": "under 1e-24", "HISS": "under 1e-24", "r²SCAN": "under 1e-24"}, "in_HSE06": {"coupling_eV_per_u½Å": 0.049, "coupling_taken_at": "F_C–Si_C(0)", "Sommerfeld_factor_at_300_K": 1.0}}, "agreement_between_methods": {"the_level_lies": {"in the gap's upper half": "HSE06, DD-r²SCAN, HISS and r²SCAN"}, "the_lower_barrier_on_the_curves_is": {"the electron's": "HSE06, DD-r²SCAN, HISS and r²SCAN"}, "the_electron's_capture_is": {"not inverted": "HSE06, DD-r²SCAN, HISS and r²SCAN"}, "the_hole's_capture_is": {"inverted": "HSE06, DD-r²SCAN, HISS and r²SCAN"}, "range_of_λ_among_the_hybrids_as_percent_of_its_mean": 20}, "atoms_in_HSE06": {"orbital_that_takes_the_carrier": "By Löwdin's projections at x = 0.5 and one k-point, which can make like atoms differ, it has 39% on Si2 (mostly p), and 14% on the half of the atoms that is furthest from the defect.", "bonds_and_near_distances_that_change_most_Å_from_+1_to_0": ["Si2–F1 1.790 → 2.189", "Si3–F1 1.805 → 1.616", "Si8–Si7 2.528 → 2.455", "Si9–C2 1.922 → 1.865", "Si10–C2 1.919 → 1.863", "Si2–C1 1.821 → 1.875"], "columns": "atom | place at x = 0, in Å from the defect's middle | move to x = 1, in Å | moments at x = 0 and 1, in μB", "nearest_atoms": ["F1 | 0.39 1.42 -0.27 | 0.29 -0.12 -0.24 | 0.00 0.05", "Si1 | -0.39 -1.42 0.27 | 0.00 0.01 0.00 | 0.00 0.02", "Si2 | -0.81 2.07 0.90 | 0.11 -0.06 0.14 | 0.00 0.34", "Si3 | 0.91 1.09 -1.97 | 0.04 -0.01 -0.12 | 0.00 0.01", "Si4 | -0.55 -1.60 -1.89 | 0.01 0.01 -0.01 | 0.00 0.00", "Si5 | -2.28 -0.61 0.96 | 0.01 0.00 0.01 | 0.00 0.01", "Si6 | -0.51 -3.52 0.95 | 0.00 0.01 -0.01 | 0.00 0.00", "Si7 | 1.45 -0.46 1.07 | -0.03 0.05 0.02 | 0.00 0.07", "Si8 | 2.63 1.77 1.00 | -0.07 -0.01 0.01 | 0.00 0.05", "C1 | -2.21 1.12 0.23 | 0.06 0.00 0.02 | 0.00 0.02", "C2 | -0.53 1.92 2.73 | -0.07 0.04 0.16 | 0.00 0.06", "Si9 | -2.10 1.05 3.42 | -0.03 0.01 0.05 | 0.00 0.02", "Si10 | -0.54 3.72 3.40 | -0.03 0.02 0.05 | 0.00 0.02"]}, "curves_in_HSE06": {"columns": "x | Q in u½Å | the cell's energy in eV above its own minimum, of F_C–Si_C(+1) | of F_C–Si_C(0). Brackets mark a point that the curve leaves out, as one charge's electrons are changing their state there or before it, and a dash one that wasn't obtained.", "points": ["-1.07 | -2.71 | 2.672 | –", "-0.86 | -2.18 | 1.463 | –", "-0.63 | -1.59 | 0.653 | (0.999)", "-0.40 | -1.01 | 0.223 | (0.589)", "0.00 | 0.00 | 0.000 | (0.329)", "0.25 | 0.64 | 0.060 | (0.245)", "0.50 | 1.27 | 0.210 | 0.144", "0.75 | 1.91 | 0.426 | 0.044", "1.00 | 2.54 | 0.696 | 0.000", "1.47 | 3.73 | 1.373 | 0.203", "1.79 | 4.55 | 2.021 | 0.616", "2.16 | 5.50 | 3.021 | 1.405", "2.56 | 6.52 | 4.393 | 2.595"]}, "host_crystal": {"primitive_cell_Å": ["3.0779 0.0000 0.0000", "-1.5390 2.6655 0.0000", "0.0000 0.0000 10.0772"], "supercell_matrix": [[0, 4, 0], [2, -1, -1], [-5, -2, 0]], "nearest_image_Å": 12.3, "means_over_directions_in_r²SCAN": {"optical_permittivity": 6.64, "static_permittivity": 10.0, "mean_longitudinal_optical_phonon_meV": 121}, "masses_of_one_band_and_valley_in_HSE06": {"electron": {"density_of_states": 0.35, "harmonic_mean": 0.34}, "hole": {"density_of_states": 1.6, "harmonic_mean": 0.68}}}, "notes_on_the_results": {"notes_with_values_in_HSE06_unless_they_name_another_method": ["In DD-r²SCAN the curves leave out one or more points at or between the minima, from where the energy or slope breaks from their trend, so barriers beyond that are less sure.", "In r²SCAN the bound on the hole's barrier holds only on this straight line. Two parabolas with the mean relaxation energy would cross at under half that height, so a bent path may be far lower."]}, "run_times": ["HSE06 relaxation and search for lower electronic states in our DFT code, 3 runs (160 atoms): 25 to 35 s each on one H100.", "HSE06 in our DFT code: both charges' relaxations, the points of both curves, and the searches for lower electronic states (160 atoms): 188 s on one H100.", "HSE06 relaxation of the perfect supercell, and band edges in the primitive cell, in our DFT code (160 atoms): 17 s on one H200.", "HSE06 electron–phonon couplings with the band edges in our DFT code (160 atoms): 155 s on one H100.", "DD-r²SCAN in our DFT code: both charges' relaxations, the points of both curves, and the searches for lower electronic states (160 atoms): 284 s on one H100.", "DD-r²SCAN relaxation of the perfect supercell, and band edges in the primitive cell, in our DFT code (160 atoms): 17 s on one H200.", "HISS in our DFT code: both charges' relaxations, the points of both curves, and the searches for lower electronic states (160 atoms): 228 s on one H100.", "HISS relaxation of the perfect supercell, and band edges in the primitive cell, in our DFT code (160 atoms): 24 s on one H200.", "r²SCAN in our DFT code: both charges' relaxations, the points of both curves, and the searches for lower electronic states (160 atoms): 1,395 s on 32 vCPUs (Intel Xeon 6975P-C).", "r²SCAN relaxation of the perfect supercell, and band edges in the primitive cell, in our DFT code (160 atoms): 28 s on 32 vCPUs (AMD EPYC)."]}